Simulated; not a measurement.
{"formula": "Cs(C2HO4)(C2H2O4)·2H2O", "space_group": "P-1", "property": "surface energy and band edges", "of": {"face": "(1 0 0)", "termination": "HO, with CsH2 at 0.51 Å beneath it as cut"}, "method": {"name": "r²SCAN+rVV10 on a slab", "program": "dft"}, "notes": ["The cut breaks 7.7 Cs–O (3.00 to 3.29 Å) and 2.6 H–O (0.97 Å) bonds per nm², for the two new faces together.", "The slab is bare and stoichiometric. A learned potential (PET-OMat) chose its cut and starting positions, from which r²SCAN+rVV10 relaxed it.", "The remaining notes are on the crystal's structure and ground state.", "The gap in r²SCAN+rVV10 is typically 20 to 30% too narrow, by our tests."], "caution": "Some of these results are doubtful; see the notes after them.", "structure": {"cell": {"a": 5.985, "b": 7.366, "c": 10.593, "alpha": 95.98, "beta": 99.09, "gamma": 92.56}, "sites": [["Cs", "2i", 0.1682, 0.1547, 0.2831], ["H", "2i", 0.0787, 0.3109, 0.9206], ["H", "2i", 0.1483, 0.7943, 0.0673], ["H", "2i", 0.159, 0.6533, 0.2477], ["H", "2i", 0.2469, 0.213, 0.616], ["H", "2i", 0.273, 0.0015, 0.5799], ["H", "2i", 0.3291, 0.575, 0.7696], ["H", "2i", 0.3606, 0.0808, 0.765], ["C", "2i", 0.2577, 0.6825, 0.4342], ["C", "2i", 0.2762, 0.5755, 0.5537], ["C", "2i", 0.4102, 0.994, 0.9391], ["C", "2i", 0.4963, 0.4505, 0.0603], ["O", "2i", 0.0658, 0.7404, 0.1281], ["O", "2i", 0.193, 0.5799, 0.3254], ["O", "2i", 0.228, 0.9094, 0.9324], ["O", "2i", 0.2264, 0.0912, 0.6445], ["O", "2i", 0.2577, 0.4057, 0.5352], ["O", "2i", 0.3019, 0.8475, 0.4451], ["O", "2i", 0.3107, 0.6754, 0.66], ["O", "2i", 0.3295, 0.5026, 0.8512], ["O", "2i", 0.3394, 0.3409, 0.0656], ["O", "2i", 0.4795, 0.0811, 0.851]], "relaxed_in": "r²SCAN+rVV10", "starting_structure": "a measured one from the Crystallography Open Database", "slab": {"atoms": 88, "thickness_A": 11.8, "surface_cell": {"a": 7.37, "b": 10.59, "gamma": 96.0}}}, "values": {"surface_energy_J_per_m2": null, "ionisation_energy_eV": null, "electron_affinity_eV": null}, "ground_state": {"method": "r²SCAN+rVV10", "program": "dft", "energy_above_hull_meV_per_atom": 53, "magnetic_order": "none"}, "notes_on_the_results": {"notes": ["More than 3.5 Å below the face, neighbouring atoms move 0.5 Å against each other as the slab relaxes, so it may no longer be a piece of this crystal. So its figures are unreliable, and none is given as a value.", "The remaining notes are on the crystal's structure and ground state.", "Its volume ends 7% smaller than in the measured structure from which it began."], "on_the_method": {"known_error": "None applies, since it gives no value."}}, "run_times": {"this_property": ["The learned potential PET-OMat, first guess at the structure, which DFT may not use (44 atoms): 16 s on 4 vCPUs (AMD EPYC).", "The learned potential PET-OMat, screening and relaxations of candidate slabs, 5 runs: from 6 s (at most 128 atoms) to 27 min (at most 200 atoms, 11 faces) on 16 vCPUs, summing to 52 min.", "r²SCAN+rVV10 relaxation in a fixed cell, 9 runs (cell with vacuum): from 56 s (88 atoms, 6 k-points, 10 steps) to 4.0 min (264 atoms, 4 k-points, 8 steps) on 16 vCPUs (Intel Xeon), summing to 17 min.", "r²SCAN+rVV10 single point, 17 runs: from 10 s (44 atoms, 30 k-points) to 2.0 min (132 atoms, 6 k-points, cell with vacuum) on 16 vCPUs, summing to 12 min.", "r²SCAN+rVV10 single point with band energies, 6 runs: from 7 s (44 atoms, 18 k-points, bands at 1 k-point) to 4.0 min (264 atoms, 4 k-points, bands at 14 k-points, cell with vacuum) on 16 vCPUs (Intel Xeon), summing to 9.0 min.", "HSE06 single point with band energies (44 atoms, 12 k-points, bands at 1 k-point): 23 s on 16 vCPUs (Intel Xeon).", "HSE06 single point, 4 runs (cell with vacuum): from 86 s (88 atoms, 4 k-points) to 3.4 min (176 atoms, 2 k-points) on 16 vCPUs (Intel Xeon), summing to 8.4 min.", "Together these used 27 vCPU-hours.", "These runs were for 5 cuts of its faces together."]}}